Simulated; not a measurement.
{"formula": "TiIrZnAl", "space_group": "F-43m", "property": "Seebeck coefficient against doping and temperature", "of": {"carriers": "electrons"}, "method": {"name": "Boltzmann equation at a constant relaxation time, on r²SCAN's bands with spin–orbit coupling", "program": "The DFT code and BoltzTraP2 26.3.1", "known_error": "In our tests on 18 doped crystals with gaps under 1 eV in r²SCAN, it missed 76 measured coefficients by 24 μV/K in the median, and nine in ten by under 100."}, "notes": ["BoltzTraP2 interpolated the bands from 147 k-points that symmetry leaves distinct, and misses further points near the edges by about 1 meV.", "In an intermetallic compound of a transition metal, HSE06 can make the gap far too wide.", "The undoped values hang on the gap, and the coefficient above all on the assumption that electrons and holes have the same relaxation time. At 300 K they hold only for a perfect crystal, since a real one's defects can outnumber so few carriers.", "Each mass is that of one parabolic band with as many electrons and the same conductivity or Seebeck coefficient. Those are of the electrons alone, and count the undoped crystal's own among them.", "While one sign of carrier conducts, the coefficient depends on how the relaxation time changes with energy, and not on its length. The second set of values has scattering in proportion to the density of states, which in doped crystals missed measurements by more, nearly always falling short, and sometimes had the wrong sign.", "Doping only moves the Fermi level in the static crystal's bands, which is crude at 10²¹ per cm³. Phonon drag and polarons are left out, and whether the crystal can be so doped or so heated isn't calculated.", "The remaining notes are on the crystal's structure and ground state.", "In an intermetallic compound, boride, carbide or silicide of a transition metal, the gap in r²SCAN can be too wide as well as too narrow."], "caution": "Some of these results are doubtful; see the notes after them.", "structure": {"cell": {"a": 6.117}, "sites": [["Ti", "4a", 0, 0, 0], ["Ir", "4c", 0.25, 0.25, 0.25], ["Zn", "4d", 0.75, 0.75, 0.75], ["Al", "4b", 0.5, 0.5, 0.5]], "relaxed_in": "r²SCAN", "starting_structure": "a calculated one from the Alexandria database"}, "values": {"net_doping_per_cm3": [1e+18, 1e+19, 1e+20, 1e+21], "seebeck_coefficient_microvolt_per_K": {"300 K": [-634, -445, -252, -96], "600 K": [66, -182, -337, -166], "900 K": [70, 40, -192, -210]}, "seebeck_coefficient_with_scattering_by_density_of_states_microvolt_per_K": {"300 K": [-575, -391, -202, -63], "600 K": [105, -107, -281, -121], "900 K": [51, 29, -154, -157]}, "conductivity_over_relaxation_time_1e18_per_ohm_m_s": {"300 K": [0.019, 0.19, 1.9, 19], "600 K": [0.35, 0.39, 2.0, 19], "900 K": [2.5, 2.5, 3.0, 19]}, "undoped_seebeck_coefficient_microvolt_per_K": {"300 K": 182, "600 K": 95, "900 K": 73}, "undoped_seebeck_coefficient_with_scattering_by_density_of_states_microvolt_per_K": {"300 K": 349, "600 K": 127, "900 K": 54}, "undoped_conductivity_over_relaxation_time_1e18_per_ohm_m_s": {"300 K": 0.0027, "600 K": 0.36, "900 K": 2.5}, "undoped_carriers_of_each_sign_per_cm3": {"300 K": 5.3e+16, "600 K": 7.6e+18, "900 K": 5.5e+19}, "fermi_level_above_the_conduction_band_bottom_eV": {"300 K": [-0.13, -0.07, 0.0, 0.11], "600 K": [-0.2, -0.17, -0.07, 0.09], "900 K": [-0.2, -0.2, -0.14, 0.05]}, "conductivity_mass_in_electron_masses": {"300 K": [1.5, 1.5, 1.5, 1.5], "600 K": [1.5, 1.5, 1.5, 1.5], "900 K": [1.5, 1.5, 1.5, 1.5]}, "seebeck_mass_in_electron_masses": {"300 K": [3.2, 3.2, 3.2, 3.4], "600 K": [3.4, 3.4, 3.4, 3.5], "900 K": [3.5, 3.5, 3.5, 3.6]}, "highest_power_factor_over_relaxation_time_1e10_W_per_m_K2_s": {"300 K": 18, "600 K": 53, "900 K": 85}, "doping_at_that_power_factor_per_cm3": {"300 K": 9e+20, "600 K": 1e+21, "900 K": 1e+21}, "seebeck_coefficient_at_that_power_factor_microvolt_per_K": {"300 K": -100, "600 K": -166, "900 K": -210}, "gap_of_these_bands_eV": 0.39}, "ground_state": {"method": "r²SCAN", "program": "dft", "energy_above_hull_meV_per_atom": 0, "magnetic_order": "none"}, "notes_on_the_results": {"notes": ["The undoped crystal's own electrons and holes change the coefficient by 10 μV/K or more up to 10¹⁹ per cm³ at 600 K and up to 10²⁰ at 900 K, and the second set's often at heavier doping and lower temperature too. Those values, of which some even have their sign reversed, hang on the gap, and on giving electrons and holes the same relaxation time. HSE06 gives these bands a gap of 0.71 eV.", "The bands have a gap of 0.39 eV, against a gap of 0.42 eV without spin–orbit coupling.", "Within 0.3 eV of their bottom, the conduction bands have minima at X (3 valleys). Valleys with a barrier of under 15 meV between them count as one.", "The highest power factor is sought among the dopings of 10¹⁷ to 10²¹ per cm³ that give the coefficient the carriers' own sign, and leave the Fermi level within 0.5 eV of the gap. At 600 and 900 K it is still rising at one of those limits."]}, "run_times": {"this_property": ["r²SCAN+SOC single point with band energies, 3 runs (4 atoms, 7×7×7 k-mesh): from 11 s (bands at 15 k-points) to 28 s (bands at 137 k-points) on 4 vCPUs (Intel Xeon), summing to 51 s.", "BoltzTraP2, band interpolation and Boltzmann transport (4 atoms, 12 bands, 147 irreducible k-points): 12 s on 4 vCPUs (AMD EPYC).", "BoltzTraP2, band interpolation and search for valleys (4 atoms, 12 bands, 147 irreducible k-points): 6 s on 4 vCPUs (AMD EPYC).", "Together these used 4.6 vCPU-minutes."]}}